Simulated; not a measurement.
{"formula": "CsK2LiI4", "space_group": "Cmcm", "property": "relaxed structure and formation energy", "method": {"name": "r²SCAN+rVV10", "program": "our DFT code"}, "notes": ["A learned potential took the relaxation's first steps, and DFT finished it. No distortion of lower symmetry was looked for, except any that an order of spins or orbitals brings, so the crystal may be unstable against one.", "The values with spin–orbit coupling rest on a further run, with no atom moved. All the others leave it out. In our tests on six compounds, our DFT code and VASP differed by 0.01 eV per atom on average in the coupling's effect on the formation energy.", "The hull is built from a list of measured and predicted phases of these elements, in the same method. Most of those were relaxed by a learned potential and then loosely by DFT, which in a few left the potential's cell as it was.", "A label such as I1 counts that element's sites, in the structure's order.", "The formation energy is relative to bcc Cs, bcc K, bcc Li and solid I₂.", "Our list of phases has no other structure of this formula, so none was compared.", "The gap of a halide in r²SCAN+rVV10 is typically 25 to 35% too narrow, by our tests.", "With spin–orbit coupling a gap in r²SCAN+rVV10 is usually too narrow, so it needn't be nearer the real one than the gap without."], "values": {"formation_energy_eV_per_atom": -1.626, "energy_above_hull_meV_per_atom": 14, "cohesive_energy_eV_per_atom": 2.88, "band_gap_eV": 4.49, "gap_is_direct": true, "least_direct_gap_eV": 4.49, "density_g_per_cm3": 3.49, "volume_Å3_per_atom": 43.13, "magnetic_order": "none", "formation_energy_with_spin_orbit_eV_per_atom": -1.611, "band_gap_with_spin_orbit_eV": 4.2, "least_direct_gap_with_spin_orbit_eV": 4.2, "dimensions_of_bonding": 3, "is_polar": false, "nearest_neighbours_Å": {"Li–I": 2.72, "K–I": 3.41, "Cs–I": 3.88}, "neighbours": {"Cs": "8 I (2 at 3.88, 4 at 3.89 and 2 at 4.59 Å) and 3 Li (1 at 4.51 and 2 at 4.54 Å) [1 more I at 5.31 Å]", "K": "6 I at 3.41 to 3.51 Å [KI₆ octahedron, angles 81 to 95°]", "Li": "4 I (2 at 2.72 and 2 at 2.86 Å) [LiI₄ tetrahedron, angles 104 to 117°]", "I1": "4 K at 3.41 Å and 2 Cs at 4.59 Å", "I2": "2 Li at 2.86 Å (117° apart), 2 K at 3.50 Å and 2 Cs at 3.88 Å", "I3": "1 Li at 2.72 Å, 3 K (1 at 3.42 and 2 at 3.51 Å) and 2 Cs at 3.89 Å"}, "lowest_mixture_of_other_formulas": [{"formula": "K2LiI3", "space_group": "Pnma", "share_of_atoms": 0.75, "formation_energy_eV_per_atom": -1.585, "structure_is_from": "Alexandria"}, {"formula": "CsI", "space_group": "Pm-3m", "share_of_atoms": 0.25, "formation_energy_eV_per_atom": -1.802, "structure_is_from": "the Materials Project"}], "energy_above_that_mixture_meV_per_atom": 14}, "structure": {"cell": {"a": 4.88, "b": 16.664, "c": 16.969}, "sites": [["Cs", "4c", 0, 0.1055, 0.25], ["K", "8f", 0, 0.3667, 0.0517], ["Li", "4c", 0, 0.8351, 0.25], ["I", "4a", 0, 0, 0], ["I", "4c", 0, 0.4242, 0.25], ["I", "8f", 0, 0.266, 0.6239]], "relaxed_in": "r²SCAN+rVV10", "before_relaxation": {"source": "a calculated one from the Alexandria database", "space_group": "Cmcm", "cell": {"a": 4.962, "b": 17.012, "c": 17.57}, "sites": [["Cs", "4c", 0, 0.106, 0.25], ["K", "8f", 0, 0.3653, 0.0518], ["Li", "4c", 0, 0.8318, 0.25], ["I", "4a", 0, 0, 0], ["I", "4c", 0, 0.4209, 0.25], ["I", "8f", 0, 0.2663, 0.6254]]}}, "notes_on_the_results": {"notes": ["Through its 4 I, Li shares corners with 2 Li (Li–I–Li 117°). That count leaves out Cs and K.", "No moments survive from a start with parallel spins.", "The band gap is direct, at Γ."], "on_the_method": {"known_error": "On compounds with a large volume per atom in our tests, it missed measured formation enthalpies by 0.06 eV per atom and volumes by 1.7% on average. Its competing phases and elements may have used any of our builds. Put on one zero, their energies agreed within 0.13 meV per atom in nine of ten, but about one magnetic run in fifty ended in another state."}}, "run_times": {"relaxation_and_ground_state": ["The learned potential PET-MAD, first guess at the structure, which DFT may not use (16 atoms): 14 s on 4 vCPUs (Intel Xeon).", "Our DFT code, r²SCAN+rVV10 single point, 2 runs (16 atoms, 12 k-points): 11 s and 15 s (spin-polarised) on 4 vCPUs.", "Our DFT code, r²SCAN+rVV10 relaxation, 2 runs (16 atoms): 8 s (12 k-points, 6 steps) and 14 s (80 k-points, 2 steps) on 16 vCPUs.", "Our DFT code, r²SCAN+rVV10 single point with band energies (16 atoms, 12 k-points, bands at 31 k-points): 15 s on 16 vCPUs (Intel Xeon).", "Our DFT code, r²SCAN+rVV10 single point with band energies (16 atoms, 12 k-points, bands at 4 k-points): 13 s on 4 vCPUs (Intel Xeon).", "Our DFT code, r²SCAN+rVV10+SOC single point with band energies, 2 runs (16 atoms, 12 k-points): 14 s (bands at 8 k-points) and 34 s (with a search for the band edges over many further k-points) on 16 vCPUs (Intel Xeon).", "Together these used 26 vCPU-minutes."]}}